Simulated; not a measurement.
{"formula": "Al4As2O9", "space_group": "Pbam", "property": "relaxed structure and formation energy", "method": {"name": "r²SCAN", "program": "dft", "known_error": "On oxides and halides in our tests, it missed measured formation enthalpies by 0.07 eV per atom and volumes by 1% on average. Its competing phases and elements may have used one too. Put on one zero, their energies agreed within 0.13 meV per atom in nine of ten, but about one magnetic run in fifty ended in another state."}, "notes": ["A learned potential took the relaxation's first steps, and DFT finished it. No distortion of lower symmetry was looked for, except any that an order of spins or orbitals brings, so the crystal may be unstable against one.", "The hull is built from a list of measured and predicted phases of these elements, in the same method. Most of those were relaxed by a learned potential and then loosely by DFT, which in a few left the potential's cell as it was.", "A label such as Al1 counts that element's sites, in the structure's order.", "The formation energy is relative to fcc Al, black As (not its usual form) and O₂ molecules.", "Our list of phases has no other structure of this formula, so none was compared.", "The gap in r²SCAN is typically 20 to 30% too narrow, by our tests."], "values": {"formation_energy_eV_per_atom": -2.636, "energy_above_hull_meV_per_atom": 0, "cohesive_energy_eV_per_atom": 5.68, "band_gap_eV": 4.34, "gap_is_direct": false, "least_direct_gap_eV": 4.45, "density_g_per_cm3": 3.95, "volume_Å3_per_atom": 11.26, "magnetic_order": "none", "dimensions_of_bonding": 3, "is_polar": false, "nearest_neighbours_Å": {"Al–O": 1.71, "As–O": 1.82}, "neighbours": {"Al1": "6 O (2 at 1.84, 2 at 1.91 and 2 at 1.95 Å) [AlO₆ octahedron, angles 82 to 96°]", "Al2": "4 O (1 at 1.71, 1 at 1.76 and 2 at 1.82 Å) [AlO₄ tetrahedron, angles 102 to 116°]", "As": "3 O at 1.82 Å [AsO₃ trigonal pyramid]", "O1": "2 Al at 1.71 Å (180° apart)", "O2": "3 Al (1 at 1.76 and 2 at 1.84 Å)", "O3 and O4": "1 As at 1.82 Å and 2 Al at 1.82 to 1.95 Å"}, "shortest_distances_of_other_pairs_Å": {"Al–Al": 2.7}, "lowest_mixture_of_other_formulas": [{"formula": "AlAsO3", "space_group": "R-3", "share_of_atoms": 0.667, "formation_energy_eV_per_atom": -2.295, "structure_is_from": "Alexandria"}, {"formula": "Al2O3", "space_group": "R-3c", "share_of_atoms": 0.333, "formation_energy_eV_per_atom": -3.308, "structure_is_from": "the Materials Project"}], "energy_above_that_mixture_meV_per_atom": -3}, "structure": {"cell": {"a": 7.679, "b": 7.884, "c": 5.58}, "sites": [["Al", "4e", 0, 0, 0.2423], ["Al", "4g", 0.1519, 0.3413, 0], ["As", "4h", 0.1951, 0.6901, 0.5], ["O", "2c", 0, 0.5, 0], ["O", "4g", 0.1286, 0.9046, 0], ["O", "4h", 0.1385, 0.9143, 0.5], ["O", "8i", 0.1438, 0.2037, 0.2607]], "relaxed_in": "r²SCAN", "before_relaxation": {"source": "a guess, made by putting other elements into another crystal's structure, and relaxing or resizing it with learned potentials", "space_group": "Pbam", "cell": {"a": 7.663, "b": 7.921, "c": 5.579}, "sites": [["Al", "4e", 0, 0, 0.2423], ["Al", "4g", 0.1517, 0.3417, 0], ["As", "4h", 0.1952, 0.6917, 0.5], ["O", "2c", 0, 0.5, 0], ["O", "4g", 0.129, 0.9057, 0], ["O", "4h", 0.1381, 0.9147, 0.5], ["O", "8i", 0.1432, 0.2045, 0.2607]]}}, "notes_on_the_results": {"notes": ["Through its 6 O, Al1 shares edges with 2 Al, and corners with 4 Al (Al–O–Al 118 to 129°) and 4 As. Through its 4 O, Al2 shares corners with 5 Al (Al–O–Al 118 to 180°) and 2 As. Through its 3 O, As shares corners with 6 Al.", "The relaxed crystal is itself among the listed phases, one built by analogy with a form of Bi₂Al₄O₉.", "No moments survive from a start with parallel spins.", "The band gap is indirect, from a point near k = (0.07, 0.15, 0.01) to the zone-boundary point k = (0, 0, 0.5). The least direct gap lies at the zone-boundary point k = (0, 0, 0.5). Here k is in the reciprocal axes of the conventional cell."]}, "run_times": {"relaxation_and_ground_state": ["The learned potential PET-MAD, first guess at the structure, which DFT may not use (30 atoms): 14 s on 4 vCPUs (AMD EPYC).", "r²SCAN single point (30 atoms, 24 k-points, spin-polarised): 21 s on 4 vCPUs (AMD EPYC).", "r²SCAN single point (30 atoms, 120 k-points): 10 s on 16 vCPUs (AMD EPYC).", "r²SCAN relaxation (30 atoms, 24 k-points, 5 steps): 8 s on 16 vCPUs (AMD EPYC).", "r²SCAN single point with band energies, 3 runs (30 atoms, 24 k-points): from 9 s (bands at 56 k-points) to 10 s (bands at 28 k-points) on 16 vCPUs (AMD EPYC), summing to 29 s.", "Together these used 15 vCPU-minutes."]}}